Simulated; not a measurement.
{"formula": "Na2MnRuO6", "space_group": "P2_1/c", "property": "plasma frequency and Fermi velocity", "method": {"name": "r²SCAN+U (U = 1.7 eV on Mn)", "program": "The DFT code and BoltzTraP2 26.3.1", "known_error": "In our tests on 28 metals, its plasma frequencies missed the measured ones by 13% in the median and were mostly too high, most of all in the magnets Fe and FeSn, at 1.7 and 2.6 times the measured."}, "notes": ["BoltzTraP2 interpolated the bands from 2072 irreducible k-points. The sums over the Fermi surface are at 300 K, without spin–orbit coupling. The plasma frequency is Drude's, unscreened. All electrons are taken to have one mean free path λ, which isn't calculated. Correlations that make electrons heavier are left out.", "These figures depend on the U, and this method can leave a real Mott insulator metallic.", "These are the figures of the magnetic order that is given, and can change much with that order.", "The remaining notes are on the crystal's structure and ground state.", "r²SCAN+U can choose the wrong magnetic order, or give one to a crystal that really has none."], "caution": "The crystal's structure or ground state is in some doubt; see the notes after the results.", "structure": {"cell": {"a": 5.209, "b": 5.256, "c": 9.063, "beta": 125.09}, "sites": [["Na", "4e", 0.2559, 0.0356, 0.7494], ["Mn", "2a", 0, 0, 0], ["Ru", "2d", 0.5, 0, 0.5], ["O", "4e", 0.1787, 0.0114, 0.2486], ["O", "4e", 0.2408, 0.7095, 0.0351], ["O", "4e", 0.3277, 0.207, 0.0363]], "relaxed_in": "r²SCAN+U (U = 1.7 eV on Mn)", "starting_structure": "a calculated one from the Open Quantum Materials Database"}, "values": {"plasma_frequency_eV": 2.25, "rms_fermi_velocity_1e5_m_per_s": 2.41, "resistivity_times_mean_free_path_1e-16_ohm_m2": 24.6, "lowest_plasma_frequency_eV": 2.2, "highest_plasma_frequency_eV": 2.29, "resistivity_times_mean_free_path_along_best_axis_1e-16_ohm_m2": 23.7, "resistivity_times_mean_free_path_along_worst_axis_1e-16_ohm_m2": 25.7, "spin_polarisation_of_current_percent": -71}, "ground_state": {"method": "r²SCAN+U", "program": "dft", "energy_above_hull_meV_per_atom": 98, "magnetic_order": "ferrimagnetic"}, "notes_on_the_results": {"notes": ["The plasma frequency is 2.29 eV at 12° from a, 2.26 along b and 2.20 at 12° from the normal to the ab plane, with a root mean square of 2.25.", "The resistivity times λ is 23.7 × 10⁻¹⁶ Ω m² along a, 24.6 along b and 25.7 normal to the ab plane, with a harmonic mean of 24.6.", "The mean plasma frequency is 0.86 eV for the majority spin and 2.08 eV for the minority spin, which add in squares. In these sums the two spins have 0.04 and 0.30 states per eV and atom, with root-mean-square velocities of 2.65 and 2.38 × 10⁵ m/s. With one relaxation time, the current's spin polarisation is 71%, in favour of the minority spin.", "The remaining notes are on the crystal's structure and ground state.", "The crystal comes out as a metal with its U, which suits insulators: a U favours moments, and an order of charges or orbitals that would open a gap can be missed.", "The ground state leaves out spin–orbit coupling, which is strong on Ru, and can change or remove the moments, and with them the order and any gap."]}, "run_times": {"this_property": ["r²SCAN+U single point with band energies, 11 runs (20 atoms, 480 k-points, spin-polarised): from 78 s (bands at 104 k-points) to 2.4 min (bands at 518 k-points) on 16 vCPUs (Intel Xeon), summing to 20 min.", "BoltzTraP2, band interpolation and Boltzmann transport, 4 runs (20 atoms, 9 bands): from 4 s (104 irreducible k-points) to 20 s (2,072 irreducible k-points) on 4 vCPUs (AMD EPYC), summing to 33 s.", "Together these used 5.4 vCPU-hours."]}}